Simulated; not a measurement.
{"formula": "Ba2Sr6RhIn", "space_group": "Fm-3m", "property": "orbital make-up of the electronic states", "method": {"name": "r²SCAN, with Löwdin's projections of the states", "program": "our DFT code", "known_error": "In our tests on 61 crystals, our DFT code and VASP agreed within 0.05 eV on a centre and 1 point on a share nine times in ten, but another choice of orbitals often changes a share by 10 to 60% of itself, and typically moves a centre by 0.1 eV, or by 0.3 for an early metal's d and 0.7 for a metal's p."}, "notes": ["Our DFT code projects the states on free atoms' orbitals, made orthogonal by Löwdin's method, and our own script averages over energy, so counts and shares are approximate.", "The remaining notes are on the crystal's structure and ground state.", "r²SCAN can give a metal moments that are too large, or that the real one lacks, and can choose the wrong order."], "caution": "Some of these results are doubtful; see the notes after them.", "values": {"filled_shells": null, "shares_at_the_fermi_level_percent": null}, "structure": {"cell": {"a": 12.661}, "sites": [["Ba", "8c", 0.25, 0.25, 0.25], ["Sr", "24e", 0.2341, 0, 0], ["Rh", "4a", 0, 0, 0], ["In", "4b", 0.5, 0.5, 0.5]], "relaxed_in": "r²SCAN", "starting_structure": "a calculated one from the Alexandria database"}, "ground_state": {"method": "r²SCAN", "program": "our DFT code", "energy_above_hull_meV_per_atom": 87, "magnetic_order": "ferromagnetic"}, "notes_on_the_results": {"notes": ["A run for this analysis departs from the ground state's: a moment differs by 0.26 μB. So one of the two isn't converged, or they are in different states. For that reason its figures, which follow, don't count as the crystal's values. Filled states per atom, of the shells that this analysis covers, with their centre, and in brackets their mean energies around the 10% and the 90% mark: Ba 5p, 6.0 electrons at −15.10 eV (−15.12 to −15.08); Rh 4d, 9.2 electrons at −1.78 eV (−1.87 to −1.43); In 5s, 1.8 electrons at −5.24 eV (−5.61 to −2.23); In 5p, 3.3 electrons at −1.05 eV (−2.01 to −0.16). Energies are from the Fermi level, and states are counted down to −12 eV, or −17 for Ba 5p, In 5s and In 5p. A shell may have gaps between its marks, and a little weight in a distant band can pull either one far out.", "A run for this analysis departs from the ground state's: a moment differs by 0.26 μB. So one of the two isn't converged, or they are in different states. For that reason its figures, which follow, don't count as the crystal's values. States at the Fermi level, per eV and per atom of each element: Ba 5d 1.108, Sr 4d 0.538, Rh 4d 0.080, In 5s 0.010 and In 5p 0.906. So the states there are 29% Ba 5d, 43% Sr 4d, 1% Rh 4d, 12% In 5p and 15% in other orbitals. The d shells of Ba and Sr are wide enough to take in part of their neighbours' states, so their shares can be too high. All the states, of both spins, per eV and atom: 0.756 at the Fermi level. Below it they average 0.953 over 0.3 eV and 0.755 over 1.5 eV, and above it 1.275 and 1.297. Within 1.5 eV of the Fermi level, and averaged over about 0.1 eV, that density is highest (1.72) at +1.15 eV. It is lowest (0.51) at −1.20 eV."]}, "run_times": {"this_property": ["Our DFT code, r²SCAN single point with density of states, 8 runs (10 atoms, 9×9×9 k-mesh for the density of states, spin-polarised): from 38 s (5×5×5 k-mesh) to 2.6 min (8×8×8 k-mesh) on 16 vCPUs, summing to 10 min.", "Of these, the runs added for the analysis of the shells (methods run: r²SCAN) used 65 vCPU-minutes.", "Of these, the runs added for the analysis of the Fermi level (methods run: r²SCAN) used 95 vCPU-minutes.", "A calculation may also rest on runs that weren't added for it."]}}